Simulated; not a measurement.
{"formula": "SrCo2Al9", "space_group": "P6/mmm", "property": "surface energy and work function", "of": {"face": "(1 1 -2 0)", "terminations": ["2 Al, with 2 Al at 0.57 Å and SrCo2Al3 at 1.96 Å beneath it as cut", "2 Al, with SrCo2Al3 at 1.39 Å beneath it as cut"]}, "method": {"name": "r²SCAN on a slab", "program": "dft", "known_error": "In our r²SCAN tests, work functions were 0.2 eV too low on average and up to 0.7 (37 faces of 16 crystals), and five elements' mean surface energies within 21% of measurement; compounds' are untested."}, "notes": ["The slab has no spin, so any moment that Co would take up at the face is left out.", "The surface stress is rough: in our test on one face of a metal, it went from 0.8 to 1.9 N/m with the mesh and the thickness.", "The cut breaks 22.6 Al–Al (2.81 to 2.93 Å), 22.6 Sr–Al (3.52 to 3.93 Å) and 3.8 Co–Al (2.27 Å) bonds per nm², for the two new faces together.", "The slab's two sides differ, so its energy and stress are their means, and any pair of numbers is in the order of the terminations.", "The slab is bare and stoichiometric. A learned potential (PET-OMat) chose its cut and starting positions, from which r²SCAN relaxed it, with its middle held. A reconstruction may have been missed, and no other thickness was tried."], "values": {"mean_surface_energy_J_per_m2": 1.55, "work_function_eV": [4.29, 3.71], "mean_tensile_surface_stress_averaged_over_directions_N_per_m": 0.6, "outer_atoms_move_out_from_slab_middle_A": [{"Al": -0.14}, {"Al": -0.14}]}, "structure": {"cell": {"a": 7.85, "c": 3.899}, "sites": [["Sr", "1a", 0, 0, 0], ["Co", "2c", "1/3", "2/3", 0], ["Al", "3f", 0.5, 0, 0], ["Al", "6m", 0.2152, 0.4304, 0.5]], "relaxed_in": "r²SCAN", "starting_structure": "a calculated one from the Materials Project", "slab": {"atoms": 36, "thickness_A": 11.8, "surface_cell": {"a": 3.9, "b": 13.6, "gamma": 90.0}}}, "ground_state": {"method": "r²SCAN", "program": "dft", "energy_above_hull_meV_per_atom": 0, "magnetic_order": "none"}, "notes_on_the_results": {"notes": ["Another cut of this face gives 1.53 J/m²."]}, "run_times": {"this_property": ["The learned potential PET-OMat, first guess at the structure, which DFT may not use (12 atoms): 5 s on 4 vCPUs (AMD EPYC).", "The learned potential PET-OMat, screening and relaxations of candidate slabs, 3 runs (at most 112 atoms): from 36 s (1 face) to 2.3 min (9 faces) on 16 vCPUs, summing to 3.6 min.", "r²SCAN relaxation in a fixed cell (24 atoms, 50 k-points, cell with vacuum, 5 steps): 89 s on 4 vCPUs (Intel Xeon 6975P-C).", "r²SCAN relaxation in a fixed cell, 4 runs (cell with vacuum, 5 steps): from 14 s (36 atoms, 25 k-points) to 1.7 min (48 atoms, 30 k-points) on 16 vCPUs, summing to 3.5 min.", "r²SCAN single point, 6 runs: from 11 s (12 atoms, 833 k-points) to 7.3 min (48 atoms, 56 k-points, cell with vacuum) on 4 vCPUs, summing to 12 min.", "r²SCAN single point, 3 runs (36 atoms, cell with vacuum): from 26 s (49 k-points) to 92 s (56 k-points) on 16 vCPUs (Intel Xeon), summing to 2.8 min.", "Together these used 3.6 vCPU-hours.", "These runs were for 5 cuts of its faces together."]}}